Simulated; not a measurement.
{"formula": "Tb11In6Ge4", "space_group": "I4/mmm", "property": "orbital make-up of the electronic states", "method": {"name": "r²SCAN, with Löwdin's projections of the states", "program": "our DFT code", "known_error": "In our tests on 61 crystals, our DFT code and VASP agreed within 0.05 eV on a centre and 1 point on a share nine times in ten, but another choice of orbitals often changes a share by 10 to 60% of itself, and typically moves a centre by 0.1 eV, or by 0.3 for an early metal's d and 0.7 for a metal's p."}, "notes": ["Our DFT code projects the states on free atoms' orbitals, made orthogonal by Löwdin's method, and our own script averages over energy, so counts and shares are approximate.", "A shell's centre is the mean energy of the middle 80% of its filled states, over all its element's atoms, and its marks are the means around their 10% and 90% points. Its count includes its share of the bonds, so a formally empty shell has one too.", "Energies are from the Fermi level, and states are counted down to −17 eV. A shell may have gaps between its marks, so its centre is a mean and needn't be a level. Weight in a distant band can pull a mark far out, and the centre too.", "Densities of states are of both spins, and are converged to about 5%, except beside narrow peaks and in dips. Those at the Fermi level are averaged over about 0.1 eV, so beside a steep edge they take in its tail.", "The rest of the states lies in shells that aren't named, such as most elements' outer s, or in no orbital, as between the atoms. Most metals' empty p shells aren't projected on, so their neighbours' counts and shares take in part of that weight.", "The d shell of Tb is wide enough to take in part of the neighbours' states, so its weight in the filled states and at the Fermi level can be too high.", "These states are calculated without spin–orbit coupling, which would split In 5p.", "The remaining notes are on the crystal's structure and ground state.", "Tb is calculated as trivalent, with its 4f electrons held in the core, so their moment and levels are left out. Its PAW file is pslibrary's, regenerated with an added f projector that was set by agreement with VASP."], "values": {"filled_shells": {"Tb 5d": {"electrons_per_atom": 2.0, "centre_eV": -1.74, "lower_mark_eV": -5.9, "upper_mark_eV": -0.3}, "In 5s": {"electrons_per_atom": 1.1, "centre_eV": -5.49, "lower_mark_eV": -7.4, "upper_mark_eV": -2.3}, "In 5p": {"electrons_per_atom": 2.3, "centre_eV": -1.87, "lower_mark_eV": -5.5, "upper_mark_eV": -0.3}, "Ge 4s": {"electrons_per_atom": 1.4, "centre_eV": -8.15, "lower_mark_eV": -8.8, "upper_mark_eV": -6.7}, "Ge 4p": {"electrons_per_atom": 3.1, "centre_eV": -1.9, "lower_mark_eV": -3.3, "upper_mark_eV": -0.7}}, "states_at_the_fermi_level_per_eV_per_atom": 0.4, "mean_states_per_eV_per_atom_in_ranges_from_the_fermi_level": {"−1.5 to 0 eV": 0.79, "−0.3 to 0 eV": 0.61, "0 to 0.3 eV": 0.39, "0 to 1.5 eV": 0.56}, "shares_at_the_fermi_level_percent": {"Tb 5d": 61, "In 5p": 28, "Ge 4p": 6, "In 5s": 1, "the rest": 3}, "states_at_the_fermi_level_per_eV_per_atom_of_its_element": {"Tb 5d": 0.47, "In 5s": 0.019, "In 5p": 0.39, "Ge 4s": 0.005, "Ge 4p": 0.13}}, "structure": {"cell": {"a": 11.528, "c": 16.298}, "sites": [["Tb", "4e", 0, 0, 0.3337], ["Tb", "8h", 0.1687, 0.1687, 0], ["Tb", "16n", 0, 0.25, 0.1874], ["Tb", "16n", 0, 0.3453, 0.3996], ["In", "8h", 0.3718, 0.3718, 0], ["In", "16m", 0.2062, 0.2062, 0.3294], ["Ge", "4d", 0, 0.5, 0.25], ["Ge", "4e", 0, 0, 0.1222], ["Ge", "8i", 0.3461, 0, 0]], "relaxed_in": "r²SCAN", "starting_structure": "a calculated one from the Materials Project"}, "ground_state": {"method": "r²SCAN", "program": "our DFT code", "energy_above_hull_meV_per_atom": 0, "magnetic_order_without_4f_moments": "none"}, "notes_on_the_results": {"notes": ["Within 1.5 eV of the Fermi level the density of states, per eV and atom and averaged over about 0.1 eV, is highest (1.10) at −0.90 eV. It stays above half of that from −2.23 to −0.08 eV, which reaches beyond those 1.5 eV. Within 1.5 eV of the Fermi level it is lowest (0.33) at +0.10 eV."]}, "run_times": {"this_property": ["Our DFT code, r²SCAN single point with density of states (42 atoms, 5×5×5 k-mesh, 8×8×8 k-mesh for the density of states): 14 min on 16 vCPUs (Intel Xeon)."]}}